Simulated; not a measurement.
{"formula": "C3H5BrN2O", "space_group": "P2_1/c", "property": "relaxed structure and formation energy", "method": {"name": "r²SCAN+rVV10", "program": "dft", "known_error": "On molecular and organic crystals with hydrogen in our tests, none with a Hubbard U, it put 14 formation energies 0.1 eV per atom below their measured enthalpies, and made volumes 5% too small, on average. Its competing phases and elements may have used any of our builds. Put on one zero, their energies agreed within 0.13 meV per atom in nine of ten, but about one magnetic run in fifty ended in another state."}, "notes": ["The hull is built from a list of measured and predicted phases of these elements, in the same method. Most of those were relaxed by a learned potential and then loosely by DFT, which in a few left the potential's cell as it was.", "The formation energy leaves out zero-point energy, which matters with so much hydrogen, and in our tests those of compounds rich in N–H bonds lay 0.06 to 0.19 eV per atom below their measured enthalpies.", "The cohesive energy is relative to free atoms, and not to free molecules.", "An organic compound can lie far above the hull and still keep, since its bonds change only over high barriers.", "The groups are judged by their atoms' distances, and leave out bonds to metals.", "A label such as C1 counts that element's sites, in the structure's order.", "The formation energy is relative to graphite, H₂ molecules, O₂ molecules, N₂ molecules and solid Br₂.", "Our list of phases has no other structure of this formula, so none was compared.", "In a crystal of molecules, the gap in r²SCAN+rVV10 was typically 35 to 45% narrower than by G₀W₀ in our tests."], "structure": {"cell": {"a": 4.311, "b": 10.911, "c": 11.714, "beta": 107.92}, "sites": [["C", "4e", 0.1081, 0.077, 0.2088], ["C", "4e", 0.2044, 0.5496, 0.8653], ["C", "4e", 0.352, 0.5955, 0.7869], ["H", "4e", 0.0181, 0.1988, 0.4008], ["H", "4e", 0.0097, 0.1512, 0.1476], ["H", "4e", 0.1941, 0.5813, 0.9512], ["H", "4e", 0.364, 0.529, 0.6183], ["H", "4e", 0.4911, 0.678, 0.7904], ["O", "4e", 0.1323, 0.6295, 0.1401], ["N", "4e", 0.0553, 0.0568, 0.3135], ["N", "4e", 0.2907, 0.5155, 0.6927], ["Br", "4e", 0.3947, 0.1815, 0.9778]], "relaxed_in": "r²SCAN+rVV10", "before_relaxation": {"source": "a measured one from the Crystallography Open Database", "space_group": "P2_1/c", "cell": {"a": 4.418, "b": 11.042, "c": 11.745, "beta": 107.96}, "sites": [["C", "4e", 0.1129, 0.0751, 0.2072], ["C", "4e", 0.2099, 0.5489, 0.863], ["C", "4e", 0.3509, 0.5938, 0.7855], ["H", "4e", 0.001, 0.182, 0.395], ["H", "4e", 0.0357, 0.1412, 0.1544], ["H", "4e", 0.2108, 0.5827, 0.9374], ["H", "4e", 0.352, 0.523, 0.637], ["H", "4e", 0.4715, 0.6664, 0.795], ["O", "4e", 0.1184, 0.6288, 0.141], ["N", "4e", 0.0652, 0.0556, 0.3119], ["N", "4e", 0.289, 0.5162, 0.691], ["Br", "4e", 0.3983, 0.1823, 0.9779]]}}, "values": {"formation_energy_eV_per_atom": -0.193, "energy_above_hull_meV_per_atom": 344, "cohesive_energy_eV_per_atom": 4.25, "band_gap_eV": 4.23, "gap_is_direct": false, "least_direct_gap_eV": 4.45, "density_g_per_cm3": 2.09, "volume_Å3_per_atom": 10.92, "magnetic_order": "none", "covalent_groups_of_non_metals_per_formula_unit": {"C3H5N2O": 1}, "dimensions_of_bonding": 0, "is_polar": false, "nearest_neighbours_Å": {"H–N": 1.02, "H–O": 1.02, "C–H": 1.08, "C–N": 1.33, "H–Br": 2.06}, "neighbours": {"C1": "1 H at 1.08 Å and 2 N at 1.33 Å (N–C–N 106°)", "C2 and C3": "1 H at 1.08 Å, 1 C at 1.36 Å and 1 N at 1.37 Å (C–C–N 105 to 107°)", "H1": "1 O at 1.02 Å, facing 1 Br at 2.06 Å (O–H···Br 169°)", "H2, H3 and H5": "1 C at 1.08 Å", "H4": "1 N at 1.02 Å, facing 1 Br at 2.42 Å (N–H···Br 142°)", "O": "1 H at 1.02 Å and 1 N at 1.36 Å", "N1": "2 C at 1.33 and 1.37 Å and 1 O at 1.36 Å", "N2": "1 H at 1.02 Å and 2 C at 1.33 and 1.37 Å (C–N–C 110°)", "Br": "1 H at 2.06 Å"}, "lowest_mixture_of_other_formulas": [{"formula": "NH4Br", "space_group": "P-43m", "share_of_atoms": 0.5, "formation_energy_eV_per_atom": -0.6, "structure_is_from": "the Materials Project"}, {"formula": "C3H3O3N3", "space_group": "C2/c", "share_of_atoms": 0.333, "formation_energy_eV_per_atom": -0.711, "structure_is_from": "the Materials Project"}, {"formula": "C", "share_of_atoms": 0.167}], "energy_above_that_mixture_meV_per_atom": 344}, "measured": ["The calculation began from the structure of COD 1508498 (doi:10.3390/cryst2041492).", "Measured: volume 11.36 Å³/atom (173 K, diffraction)."], "notes_on_the_results": {"notes": ["DFT reaches this structure both by itself and after a learned potential has taken the relaxation's first steps. No distortion of lower symmetry was looked for, except any that an order of spins or orbitals brings, so the crystal may be unstable against one.", "The strongest bonds, judged by their lengths, form separate C₃H₅ON₂ groups and single Br atoms, and the shortest contact between those is H–Br at 2.06 Å. Between atoms other than H it is O–Br at 3.06 Å.", "The relaxed crystal is itself among the listed phases, and the Materials Project or the COD lists a sample in its space group.", "No moments survive from a start with parallel spins.", "The band gap is indirect, from Γ to the zone-boundary point k = (0.5, 0, 0). The least direct gap lies at the zone-boundary point k = (0.5, 0, 0). Here k is in the reciprocal axes of the conventional cell."]}, "run_times": {"relaxation_and_ground_state": ["The learned potential PET-MAD, first guess at the structure, which DFT may not use (48 atoms): 30 s on 4 vCPUs (AMD EPYC).", "r²SCAN+rVV10 single point, 2 runs (48 atoms, 20 k-points, spin-polarised): 8 to 10 s each on 16 vCPUs (AMD EPYC).", "r²SCAN+rVV10 relaxation, 4 runs (48 atoms): from 19 s (12 k-points, 6 steps) to 24 s (20 k-points, 13 steps) on 16 vCPUs (AMD EPYC), summing to 83 s.", "r²SCAN+rVV10 single point with band energies, 3 runs (48 atoms, 20 k-points): from 9 s (bands at 20 k-points) to 24 s (bands at 75 k-points) on 16 vCPUs (AMD EPYC), summing to 46 s.", "Together these used 41 vCPU-minutes."]}}